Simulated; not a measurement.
{"title": "Self-diffusion of Ni in Ni₂Al₃, by Ni vacancies", "series": ["Guests in Ni₂Al₃, on the Ni site"], "method": "Plane-wave PAW DFT in our DFT code, in a neutral periodic cell of the ideal crystal, of fixed size, at 0 K, with no zero-point energy or spin–orbit coupling. The learned potential PET-MAD-S 1.6 proposed starting structures, and gives none of the values. r²SCAN relaxed them with quicker settings: a 2×2×2 k-mesh, a smearing of 0.2 eV, coarser grids, larger cores for a host's late metals, and plane waves that fade out around 390 eV. r²SCAN's energies are single points at those structures, on a 6×6×6 mesh (interpolated from a coarser one) with that cutoff at 510 eV and a search for lower electronic and magnetic states, and are extrapolated from a smearing of 0.1 eV to none. PBEsol, RPBE and optB86b-vdW gave single points on the coarse mesh, with spin only where r²SCAN has moments and with those structures stretched to each one's own lattice, and take r²SCAN's correction for the mesh.", "search": "The potential found 24 forms and tried 69 paths between them. r²SCAN then made 15 relaxations, screened the saddles that could matter by single points, and made 7 climbing-image elastic bands, from bent starts. No saddle's vibrations were calculated. The search allows one vacancy, within 5.8 Å of the guest, and at most one host atom on a wrong site, so it leaves out clusters of vacancies. This is diffusion through the perfect lattice, while in a real film grain boundaries are often much faster.", "definitions": "The guest is one marked atom of the host's. The migration barrier is the highest saddle of the lowest path found on which the guest can travel without end, over the defect's lowest form. The activation energy also has the cost of making the vacancy. A removed host atom goes to a reservoir at either of two limits. Each is where the host meets that pure element (face-centred cubic Ni, whose atoms' moments, in μB, are 0.7 in r²SCAN, 0.6 in PBEsol, 0.7 in RPBE and 0.6 in optB86b-vdW; face-centred cubic Al) or, if that comes first, where the other element's vacancies cost nothing. Each method has its own limits, which are named as in r²SCAN. These are outer bounds, which ignore antisites, the host's other compounds and any that the guest would form. A relaxation volume is by how much the defect would swell the crystal at a fixed shape (which the bulk modulus also assumes), and directions are on the conventional cell's three axes.", "known_errors": "Against measurements, the main method's activation energies with equilibrium vacancies, taken at a pure element's chemical potential or midway between the two and not at these records' narrower limits, were 51% off on average (2.25 eV, and at worst 101% too high, for Mo in MoSi₂) for 10 cases in TiC, ZrC, NbC, NiAl, MoSi₂, TiSi₂, CoSi₂ and TiN, and 9 were too high. That misses our mark for the values. The other functionals erred alike. The cell's size and the search's limits explain a part. The rest, which wasn't tested, is probably that real samples are off stoichiometry, and diffuse by clusters of defects or along boundaries. So diffusion in a real film may be many decades faster. The barrier wasn't checked apart from the other terms. In tests, a final mesh 1.6 times as dense moved 9 barriers by 0.01 eV on average (0.4% of their size, and 0.03 eV at most), and 21 vacancies' formation energies by 0.03 eV on average (1.4% of their size, and 0.13 eV at most). Cells of twice the size moved 14 barriers by 0.09 eV on average (3.0% of their size, and 0.39 eV at most), and 12 vacancies' formation energies by 0.07 eV on average (2.3% of their size, and 0.29 eV at most). VASP in our DFT code's place moved 7 barriers by 0.01 eV on average (0.3% of their size, and 0.02 eV at most), and 4 vacancies' formation energies by 0.01 eV on average (0.3% of their size, and 0.02 eV at most). The search can miss a lower path or form. Of 53 routes that a test searched again, twice as hard and with other potentials, 4 ended with a saddle or a resting form over 0.1 eV lower, and 2 with one that much higher, by up to 23% of the barrier. ", "doubts": ["Some of these results are doubtful; see the notes after them."], "host": {"name": "Ni₂Al₃", "structure": "Ni₂Al₃ type", "space_group": "P-3m1 (164)", "r²SCAN lattice constants, Å": [4.005, 4.005, 4.869], "r²SCAN bulk modulus, GPa": 145, "supercell": "90 sites, at least 11.96 Å from their images", "formation energy, eV per atom": {"r²SCAN": -0.64, "PBEsol": -0.62, "RPBE": -0.6, "optB86b-vdW": -0.62}, "r²SCAN mean Bader charges, e": {"Ni": -2.75, "Al": 1.83}, "r²SCAN chemical potentials, in eV from the pure elements'": {"Ni-rich": {"Ni": 0.0, "Al": -1.06}, "Al-rich": {"Ni": -1.6, "Al": 0.0}}}, "values": {"migration barrier, eV": {"r²SCAN": 2.61, "PBEsol": 2.45, "RPBE": 2.26, "optB86b-vdW": 2.36}, "vacancy's formation energy, eV": {"against pure Ni": {"r²SCAN": 2.1, "PBEsol": 2.05, "RPBE": 1.93, "optB86b-vdW": 1.96}, "Ni-rich": {"r²SCAN": 2.1, "PBEsol": 2.05, "RPBE": 1.93, "optB86b-vdW": 1.96}, "Al-rich": {"r²SCAN": 0.5, "PBEsol": 0.5, "RPBE": 0.44, "optB86b-vdW": 0.42}}, "activation energy with equilibrium vacancies, eV": {"Ni-rich": {"r²SCAN": 4.71, "PBEsol": 4.5, "RPBE": 4.19, "optB86b-vdW": 4.32}, "Al-rich": {"r²SCAN": 3.11, "PBEsol": 2.94, "RPBE": 2.7, "optB86b-vdW": 2.77}}, "directions": "That barrier is for travel within the (0 0 1) plane or any equivalent. A vacancy that goes further than 5.8 Å from the guest wasn't tried, and might open more directions at that barrier.", "migration barrier in all three dimensions (an upper bound), eV": {"r²SCAN": 2.76, "PBEsol": 2.68, "RPBE": 2.45, "optB86b-vdW": 2.56}, "agreement": "r²SCAN, PBEsol, RPBE and optB86b-vdW put the migration barrier from 2.26 to 2.61 eV, a spread of 13% of r²SCAN's value."}, "rates": {"about": "Each is log₁₀ of a rate in s⁻¹, as ν exp(−E/kT) with that functional's energy. ν is 5 THz, the frequency in a sine-shaped well of the limiting hop's r²SCAN height, length and mass. That leaves out the entropy and the number of equivalent hops, which can add two or more decades, and an error of 0.1 eV is 0.75 decades at 400 °C.", "one vacancy's passages over the highest saddle": {"100 °C": {"r²SCAN": -22.5, "PBEsol": -20.4, "RPBE": -17.8, "optB86b-vdW": -19.1}, "400 °C": {"r²SCAN": -6.8, "PBEsol": -5.6, "RPBE": -4.2, "optB86b-vdW": -5.0}, "800 °C": {"r²SCAN": 0.5, "PBEsol": 1.2, "RPBE": 2.1, "optB86b-vdW": 1.6}}}, "the lowest form, in r²SCAN": {"form": "The guest is on a site of Ni, 0.03 Å from its centre. Empty site: Ni (4.0 Å from the guest).", "guest's nearest atoms' distances, Å": {"Al": [2.43, 2.43, 2.43, 2.43, 2.45, 2.48, 2.51, 2.54], "Ni": [2.69, 2.71, 2.74]}, "guest's Bader charge, e": -2.71, "guest's Bader volume, Å³": 23.3, "guest's moment, μB": 0.0, "relaxation volume, Å³": -1.9, "atoms around the guest (x y z from it, Å)": "Al 0.03 0.00 -2.43; Al -2.02 1.12 -0.75; Al 0.04 -2.32 -0.71; Al 2.03 1.15 -0.70; Al 0.04 0.00 2.45; Al -1.93 -1.19 1.00; Al 0.02 2.31 1.00; Al 2.03 -1.16 1.00; Ni -1.95 -1.17 -1.43; Ni 0.03 2.31 -1.42; Ni 2.03 -1.16 -1.42"}, "the highest saddle, in r²SCAN": {"on a hop in which": "an atom of Ni moves 2.91 Å", "that atom's nearest atoms' distances, Å": {"Al": [2.25, 2.28, 2.3, 2.34], "Ni": [2.83, 2.85, 2.85, 2.86]}, "guest's nearest atoms' distances, Å": {"Al": [2.42, 2.42, 2.42, 2.43, 2.44, 2.49, 2.53, 2.58], "Ni": [2.69, 2.7, 2.73]}, "guest's moment, μB": 0.0, "relaxation volume, Å³": 1.6, "atoms around the guest (x y z from it, Å)": "Al -0.03 -0.01 -2.42; Al -2.02 1.15 -0.68; Al -0.24 0.01 2.41; Al -0.03 -2.32 -0.69; Al 2.03 1.13 -0.76; Al 1.96 -1.18 0.99; Al 0.00 2.32 1.01; Al -2.06 -1.20 0.99; Ni 1.97 -1.17 -1.41; Ni -0.02 2.30 -1.41; Ni -2.03 -1.16 -1.42"}, "path": {"about": "Energies here are r²SCAN's with the quicker settings, over form A, which is the lowest with the final ones. These hops can be repeated without end, and each round advances the guest by 2.0 Å along [1 1 0] on average.", "forms": {"A": {"energy, eV": 0.0, "form": "The guest is on a site of Ni, 0.03 Å from its centre. Empty site: Ni (4.0 Å from the guest)."}, "B": {"energy, eV": 0.86, "form": "The guest is on a site of Ni, 0.02 Å from its centre. Empty or shared sites: Ni (4.0 Å from the guest), Ni (5.8 Å from the guest). An atom of Ni (6.3 Å from the guest) lies off the sites, 2.46 Å from an atom of Al."}, "C": {"energy, eV": 0.0, "form": "The guest is on a site of Ni, 0.0 Å from its centre. Empty site: Ni (5.8 Å from the guest)."}, "D": {"energy, eV": 0.86, "form": "The guest is on a site of Ni, 0.08 Å from its centre. Empty or shared sites: Ni (3.9 Å from the guest), Ni (4.1 Å from the guest). An atom of Ni (2.8 Å from the guest) lies off the sites, 2.46 Å from an atom of Al."}, "E": {"energy, eV": 0.0, "form": "The guest is on a site of Ni, 0.02 Å from its centre. Empty site: Ni (4.1 Å from the guest)."}, "F": {"energy, eV": 0.86, "form": "The guest lies off the sites, 2.38 Å from the nearest. Empty sites: Ni (2.9 Å from the guest), Ni (2.9 Å from the guest)."}}, "hops": [{"from": "A", "to": "B", "in which": "an atom of Ni moves 2.9 Å", "top, eV": 2.58}, {"from": "B", "to": "C", "in which": "an atom of Ni moves 2.9 Å", "top, eV": 2.58}, {"from": "C", "to": "B", "in which": "an atom of Ni moves 2.9 Å", "top, eV": 2.58}, {"from": "B", "to": "A", "in which": "an atom of Ni moves 2.9 Å", "top, eV": 2.58}, {"from": "A", "to": "D", "in which": "an atom of Ni moves 2.91 Å", "top, eV": 2.59}, {"from": "D", "to": "E", "in which": "an atom of Ni moves 2.9 Å", "top, eV": 2.58}, {"from": "E", "to": "F", "in which": "the guest moves 2.91 Å", "top, eV": 2.58}, {"from": "F", "to": "E", "in which": "the guest moves 2.91 Å", "top, eV": 2.58}, {"from": "E", "to": "D", "in which": "an atom of Ni moves 2.9 Å", "top, eV": 2.58}, {"from": "D", "to": "A", "in which": "an atom of Ni moves 2.91 Å", "top, eV": 2.59}]}, "notes_on_the_results": {"doubts": ["With the highest saddle the whole cell distorts (its far half by 0.11 Å), so that energy may depend much on the cell's size."]}, "run_times": ["r²SCAN relaxation of the perfect supercell, in our DFT code (90 atoms): 26 s on 16 vCPUs (AMD EPYC).", "r²SCAN single points at the full cutoff, on the fine mesh with a search for lower electronic states, and on the coarse mesh, in our DFT code, 8 runs (89 to 90 atoms): 24 to 36 s each on one H100.", "single points in PBEsol, RPBE, optB86b-vdW, in our DFT code, 3 runs (89 to 90 atoms): 9 to 30 s each on one H100.", "relaxations of a reference crystal or molecule in each functional, in our DFT code, 6 runs (1 to 5 atoms): 6 to 34 s each on 8 vCPUs (AMD EPYC, Intel Xeon).", "a search for forms and paths with the learned potential PET-MAD-S 1.6, which only proposes structures (89 atoms): 950 s on 8 vCPUs (AMD EPYC).", "a stretch of the search for the lowest path, which is many r²SCAN relaxations and elastic bands, in our DFT code (89 atoms): 79 s on one H100.", "a search for single sites' forms with the learned potential PET-MAD-S 1.6, which only proposes structures (89 atoms): 301 s on 4 vCPUs (AMD EPYC).", "r²SCAN relaxations of one site, in our DFT code (89 atoms): 50 s on 8 vCPUs (AMD EPYC)."]}